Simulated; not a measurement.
{"formula": "Ca2HfTiAs4", "space_group": "P2/m", "property": "relaxed structure and formation energy", "method": {"name": "r²SCAN", "program": "dft", "known_error": "On compounds other than oxides and halides in our tests, it missed measured formation enthalpies by 0.06 eV per atom and volumes by 1.6% on average. Its competing phases and elements may have used any of our builds. Put on one zero, their energies agreed within 0.13 meV per atom in nine of ten, but about one magnetic run in fifty ended in another state."}, "notes": ["A learned potential took the relaxation's first steps, and DFT finished it. No distortion of lower symmetry was looked for, except any that an order of spins or orbitals brings, so the crystal may be unstable against one.", "The values with spin–orbit coupling rest on a further run, with no atom moved. All the others leave it out.", "The hull is built from a list of measured and predicted phases of these elements, in the same method. Most of those were relaxed by a learned potential and then loosely by DFT, which in a few left the potential's cell as it was.", "In our tests the cohesive energies of 22 transition metals missed by 0.4 eV per atom on average, and a compound carries its elements' errors in proportion.", "The states at the Fermi level are averaged over about 0.1 eV.", "A label such as Ca1 counts that element's sites, in the structure's order.", "Through its 6 As, Ca1 shares edges with 6 Ca, 4 Hf and 2 Ti, and corners with 6 Ti. Through its 6 As, Ca2 shares edges with 6 Ca, 2 Hf and 4 Ti, and corners with 6 Hf. Through its 6 As, Hf shares edges with 6 Ca, 2 Hf and 4 Ti, and corners with 6 Ca. Through its 6 As, Ti shares edges with 6 Ca, 4 Hf and 2 Ti, and corners with 6 Ca.", "Our list of phases has no other structure of this formula, so none was compared."], "values": {"formation_energy_eV_per_atom": -1.262, "energy_above_hull_meV_per_atom": 8, "cohesive_energy_eV_per_atom": 4.6, "band_gap_eV": 0.0, "states_at_fermi_level_per_eV_per_atom": 0.16, "unenhanced_sommerfeld_coefficient_mJ_per_K2_per_mol_of_atoms": 0.38, "density_g_per_cm3": 5.72, "volume_Å3_per_atom": 22.01, "magnetic_order": "none", "formation_energy_with_spin_orbit_eV_per_atom": -1.263, "band_gap_with_spin_orbit_eV": 0.0, "states_at_fermi_level_with_spin_orbit_per_eV_per_atom": 0.16, "dimensions_of_bonding": 3, "is_polar": false, "nearest_neighbours_Å": {"Ti–As": 2.66, "Hf–As": 2.71, "Ca–As": 2.91}, "neighbours": {"Ca1": "6 As at 2.96 Å [CaAs₆ octahedron, angles 82 to 98°]", "Ca2": "6 As at 2.91 Å [CaAs₆ octahedron, angles 82 to 98°]", "Hf": "6 As at 2.71 Å [HfAs₆ octahedron, angles 86 to 94°]", "Ti": "6 As at 2.66 Å [TiAs₆ octahedron, angles 86 to 94°]", "As1": "1 Ti at 2.66 Å, 2 Hf at 2.71 Å and 3 Ca (2 at 2.91 and 1 at 2.96 Å)", "As2": "2 Ti at 2.66 Å, 1 Hf at 2.71 Å and 3 Ca (1 at 2.91 and 2 at 2.96 Å)"}, "shortest_distances_of_other_pairs_Å": {"Ca–Ca": 3.88, "Hf–Ti": 3.88, "Hf–Hf": 3.89, "Ti–Ti": 3.89}, "lowest_mixture_of_other_formulas": [{"formula": "CaHfAs2", "space_group": "R-3m", "share_of_atoms": 0.5, "formation_energy_eV_per_atom": -1.358, "structure_is_from": "Alexandria"}, {"formula": "CaTiAs2", "space_group": "R-3m", "share_of_atoms": 0.5, "formation_energy_eV_per_atom": -1.184, "structure_is_from": "Alexandria"}], "energy_above_that_mixture_meV_per_atom": 8}, "structure": {"cell": {"a": 6.728, "b": 3.886, "c": 7.099, "beta": 108.43}, "sites": [["Ca", "1a", 0, 0, 0], ["Ca", "1e", 0.5, 0.5, 0], ["Hf", "1f", 0, 0.5, 0.5], ["Ti", "1g", 0.5, 0, 0.5], ["As", "2m", 0.2466, 0, 0.721], ["As", "2n", 0.2677, 0.5, 0.2838]], "relaxed_in": "r²SCAN", "before_relaxation": {"source": "a calculated one from the Alexandria database", "space_group": "P2/m", "cell": {"a": 6.724, "b": 3.895, "c": 7.143, "beta": 108.33}, "sites": [["Ca", "1a", 0, 0, 0], ["Ca", "1e", 0.5, 0.5, 0], ["Hf", "1f", 0, 0.5, 0.5], ["Ti", "1g", 0.5, 0, 0.5], ["As", "2m", 0.2472, 0, 0.7211], ["As", "2n", 0.2679, 0.5, 0.2837]]}}, "notes_on_the_results": {"notes": ["The formation energy is relative to fcc Ca, hcp Hf, ω-Ti (lower in r²SCAN than its usual form) and black As (not its usual form).", "No lower state came from starting with parallel or opposed spins.", "Its electrons could fill whole bands, but these overlap the next by at least 0.88 eV."]}, "run_times": {"relaxation_and_ground_state": ["The learned potential PET-MAD, first guess at the structure, which DFT may not use (8 atoms): 8 s on 4 vCPUs (Intel Xeon).", "r²SCAN single point, 7 runs (8 atoms): from 12 s (200 k-points, light settings) to 23 s (200 k-points, spin-polarised, light settings) on 4 vCPUs (AMD EPYC), summing to 1.9 min.", "r²SCAN single point, 5 runs: from 9 s (8 atoms, 490 k-points) to 21 s (16 atoms, 120 k-points, spin-polarised, light settings) on 16 vCPUs (AMD EPYC), summing to 83 s.", "r²SCAN relaxation (8 atoms, 240 k-points, 4 steps): 12 s on 16 vCPUs (AMD EPYC).", "r²SCAN single point with band energies (8 atoms, 250 k-points, bands at 354 k-points): 14 s on 16 vCPUs (AMD EPYC).", "r²SCAN single point with density of states (8 atoms, 96 k-points, 768-point k-mesh for the density of states): 10 s on 16 vCPUs (AMD EPYC).", "r²SCAN+SOC single point with density of states (8 atoms, 96 k-points, 768-point k-mesh for the density of states): 42 s on 16 vCPUs (AMD EPYC).", "Together these used 51 vCPU-minutes."]}}